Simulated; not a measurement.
{"formula": "Sr4Al3Sn", "space_group": "Pmm2", "property": "electric field gradients and quadrupole couplings", "method": {"name": "r²SCAN", "program": "dft", "known_error": "In our tests on 74 crystals, none a known magnet or with a U, 83 quadrupole couplings lay typically 10% from the measured ones, but small ones can be far off, and in four salts with nearly degenerate d orbitals Fe's Mössbauer splittings were mostly 1.6 to 3 times too large."}, "notes": ["The gradients are for atoms at rest. Vzz is the tensor's principal value of largest size. A coupling is the size of eQVzz/h, for the isotope's tabulated quadrupole moment Q (Stone, IAEA, INDC(NDS)-0833, 2021). A site's number counts its element's sites in the structure's order.", "Spin–orbit coupling is left out, which can move the gradients at and beside Sn. In our tests it moved some heavy elements' by next to nothing, and Bi's in Bi₂Se₃ by over half.", "The gradients are those of the magnetic state, whose order, uneven filling of the orbitals or slight distortion can give a site a gradient or an asymmetry that the structure's symmetry forbids. Where it makes a site's atoms differ, the largest is given. An NQR line leaves out the hyperfine field of that order, which would split it."], "caution": "Some of these results are doubtful; see the notes after them.", "values": {"sites": {"Sr1": {"Vzz_1e21_V_per_m2": 1.08, "asymmetry": 0.88, "isotope": "87Sr", "quadrupole_coupling_size_MHz": 7.97, "highest_NQR_line_MHz": 1.24}, "Sr2": {"Vzz_1e21_V_per_m2": -1.03, "asymmetry": 0.29, "isotope": "87Sr", "quadrupole_coupling_size_MHz": 7.63, "highest_NQR_line_MHz": 1.26}, "Sr3": {"Vzz_1e21_V_per_m2": -2.11, "asymmetry": 0.66, "isotope": "87Sr", "quadrupole_coupling_size_MHz": 15.5, "highest_NQR_line_MHz": 2.5}, "Sr4": {"Vzz_1e21_V_per_m2": -0.62, "asymmetry": 0.7, "isotope": "87Sr", "quadrupole_coupling_size_MHz": 4.54, "highest_NQR_line_MHz": 0.726}, "Al1": {"Vzz_1e21_V_per_m2": -1.52, "asymmetry": 0.02, "Vzz_axis": "along a", "isotope": "27Al", "quadrupole_coupling_size_MHz": 5.4, "highest_NQR_line_MHz": 1.62}, "Al2": {"Vzz_1e21_V_per_m2": -0.84, "asymmetry": 0.04, "Vzz_axis": "along c", "isotope": "27Al", "quadrupole_coupling_size_MHz": 2.97, "highest_NQR_line_MHz": 0.892}, "Al3": {"Vzz_1e21_V_per_m2": -1.65, "asymmetry": 0.05, "Vzz_axis": "along a", "isotope": "27Al", "quadrupole_coupling_size_MHz": 5.84, "highest_NQR_line_MHz": 1.75}, "Sn": {"Vzz_1e21_V_per_m2": -4.9, "asymmetry": 0.82}}}, "structure": {"cell": {"a": 4.546, "b": 4.945, "c": 12.115}, "sites": [["Sr", "1a", 0, 0, 0], ["Sr", "1b", 0, 0.5, 0.5014], ["Sr", "1c", 0.5, 0, 0.2842], ["Sr", "1d", 0.5, 0.5, 0.7815], ["Al", "1a", 0, 0, 0.6979], ["Al", "1b", 0, 0.5, 0.2091], ["Al", "1c", 0.5, 0, 0.5862], ["Sn", "1d", 0.5, 0.5, 0.072]], "relaxed_in": "r²SCAN", "starting_structure": "a guess, made by putting other elements into a known structure and scaling its cell"}, "ground_state": {"method": "r²SCAN", "program": "dft", "energy_above_hull_meV_per_atom": 80, "magnetic_order": "ferromagnetic", "kind_of_order_is_decided_in_this_method": false}, "notes_on_the_results": {"notes": ["By Löwdin's projections, Al1's p orbital along the axis of Vzz holds 0.78 electrons, and the two across it 0.84 each on average; Al2's p orbital along the axis of Vzz holds 0.84 electrons, and the two across it 0.75 each on average; Al3's p orbital along the axis of Vzz holds 0.78 electrons, and the two across it 0.84 each on average. These counts move charge from anions to cations, so they compare only between sites with like neighbours, and to about 0.03 electron. In our tests an imbalance of under 0.2 electron followed the gradient poorly.", "At Sr1, Sr2, Sr3, Sr4 and Sn, a coarser mesh of k-points may change the gradient by up to a quarter, or by 0.04 × 10²¹ V/m² where it is small.", "Where the asymmetry is near 1, Vzz's sign and axis say little.", "The remaining notes are on the crystal's structure and ground state.", "The magnetic order is undecided, since no order with opposed spins was tried. DFT often gives a metal weak moments that the real one lacks, so this one's may not be real."]}, "run_times": {"this_property": ["r²SCAN single point with electric field gradients, 2 runs (8 atoms, spin-polarised): 83 s (704 k-points) and 1.8 min (1,430 k-points) on 16 vCPUs (AMD EPYC).", "r²SCAN single point (8 atoms, 336 k-points, spin-polarised): 44 s on 16 vCPUs (AMD EPYC).", "Together these used 62 vCPU-minutes."]}}